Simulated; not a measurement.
{"material": "PbSnO₃/LaScO₃ on NdScO₃(001)", "family": "junctions of perovskite oxides", "design": {"substrate": "NdScO3", "face": "001", "first": "PbSnO3", "second": "LaScO3"}, "junction": "PbSnO₃/LaScO₃ on NdScO₃(001)", "structure": "perovskite", "substrate": "NdScO₃", "face": "(001)", "method": {"program": "dft", "version": "0.2.0 for most permittivities and relaxations of superlattices", "settings": "PAW at 520 eV. Each layer is relaxed in r²SCAN as a strained bulk crystal. Its band edges are those of a dielectric-dependent hybrid, which is PBE0 with its share of exact exchange set once to the inverse of the layer's electronic permittivity in r²SCAN. r²SCAN adds the shifts from a finer k-mesh and from spin–orbit coupling. The potentials at the atoms of an r²SCAN superlattice line up the two layers, whose middles are held while the interfaces relax, and the barriers are the mean of its two interfaces'."}, "check_against_measurements": {"summary": "The barrier for holes was compared with five measured junctions (Schafranek et al., 2011; Treske et al., 2015; Baniecki et al., 2017; Kim et al., 2019; Hoffmann et al., 2026), which are too few for a verdict. Two of the five are photoemission values that their authors think 0.3 and 0.4 eV too small, and two more junctions were left out since laboratories disagree. Its mean error was 0.58 eV in a value, more than the measured values' mean size of 0.34 eV, and 0.43 eV in a change between two junctions, which beats predicting no change (0.73 eV) only through one of the five. Two barriers calculated as 1.1 eV were measured as 0.16 and 0.30 eV, and one calculated as −0.54 eV as 0.15 eV. HSE06, which hadn't been chosen beforehand, did better on the same five, with 0.37 eV in a value and 0.16 eV in a change. The barrier for electrons did worse than predicting no change, with a mean error of 1.2 eV on six junctions, whose values were derived from valence offsets and gaps, or from tunnelling fits that their authors call underestimates (Kim et al., 2017 and 2019; Cho et al., 2021). Alloys and the gaps are unchecked.", "properties": {"barrier for holes": {"bar": "missed, with too few cases, an error in a change of 0.43 eV, against a bar of 0.35 and 0.73 for predicting no change, and an error in a value of 0.58 eV, against a bar of 0.17", "least_change_taken_as_resolved": "0.75 eV"}}, "failed": {"barrier for electrons": "an error in a change of 0.83 eV, against a bar of 0.13 and 0.27 for predicting no change"}}, "warnings": "An alloy is one small ordered cell, the interfaces are undoped, and the atoms don't vibrate. Whether a layer could be grown, or would relax its strain, separate or take another structure, is untested. Each bulk layer keeps a centre of inversion, so a ferroelectric is calculated unpolarised. The superlattice's free planes can polarise. In five junctions with a titanate, barring their moves in the plane changed the r²SCAN line-up by up to 0.05 eV. Relaxed in the DFT code's r²SCAN, eleven alloys' lattice constants lay from 0.1% below to 0.8% above the interpolated ones, so an alloy's strains can be out by that much. Two B cations in equal amounts are in rock-salt order, whose gap may be far from a random alloy's. The layers share an AO plane at one interface and a BO₂ plane at the other, and the barriers are the mean of the two. Those planes leave no charge even where the cations' valences differ, so any electron gas is left out.", "definitions": "The barrier for electrons is the second layer's conduction edge less the first's, and that for holes is the first's valence edge less the second's. Of the four methods, the last is the result, and the only one that the check against measurements speaks of. The substrate only sets the lattice in the plane. Strain is positive under tension, against a lattice that in an alloy is interpolated linearly between calculated ones.", "barriers_from_the_first_layer_into_the_second_eV": {"r²SCAN": {"electrons": 1.864, "holes": 0.346}, "HSE06": {"electrons": 2.357, "holes": 0.504}, "dielectric-dependent hybrid": {"electrons": 2.437, "holes": 0.667}, "that hybrid with spin–orbit coupling": {"electrons": 2.474, "holes": 0.646}}, "calculated_alignment": "straddling (type I)", "layers": [{"material": "PbSnO₃", "is_an_ordered_model_of_an_alloy": false, "strains_along_the_cell_vectors_in_the_plane_percent": [-1.32, -1.32], "principal_strains_in_the_plane_percent": [-1.32, -1.32], "strain_along_the_growth_percent": 1.44, "mean_bonds_A": {"Sn–O": 2.061}, "mean_B_O_B_angles_degrees": {"in the plane": 158.2, "across the plane": 162.3}, "electronic_permittivity_r2scan": 5.58, "share_of_exact_exchange": 0.179, "orbitals_of_the_edges_r2scan": {"valence": {"O 2p": 0.748, "Pb 6s": 0.24}, "conduction": {"O 2s": 0.127, "O 2p": 0.255, "Sn 5s": 0.565, "Pb 6s": 0.045, "Pb 6p": 0.008}}, "gap_eV": {"r²SCAN": 2.251, "HSE06": 2.937, "dielectric-dependent hybrid": 3.081, "that hybrid with spin–orbit coupling": 3.064}, "structure_before_relaxing_A": {"symbols": ["O", "O", "O", "O", "O", "O", "O", "O", "O", "O", "O", "O", "Sn", "Sn", "Sn", "Sn", "Pb", "Pb", "Pb", "Pb"], "cell": [[5.683, 0.0, 0.0], [0.0, 5.683, 0.0], [0.0, 0.0, 8.209173]], "positions": [[1.278675, 1.562825, -0.205241], [4.120175, 1.278675, 0.205241], [1.562825, 4.404325, -0.205241], [4.404325, 4.120175, 0.205241], [0.284134, 0.0, 2.052293], [2.557366, 2.8415, 2.052293], [1.278675, 1.562825, 4.309827], [4.120175, 1.278675, 3.899346], [1.562825, 4.404325, 4.309827], [4.404325, 4.120175, 3.899346], [-0.284134, 0.0, 6.15688], [3.125634, 2.8415, 6.15688], [0.0, 0.0, 0.0], [2.8415, 2.8415, 0.0], [0.0, 0.0, 4.104587], [2.8415, 2.8415, 4.104587], [2.8415, 0.0, 2.052293], [0.0, 2.8415, 2.052293], [2.8415, 0.0, 6.15688], [0.0, 2.8415, 6.15688]]}, "structure_after_relaxing_A": {"symbols": ["O", "O", "O", "O", "O", "O", "O", "O", "O", "O", "O", "O", "Sn", "Sn", "Sn", "Sn", "Pb", "Pb", "Pb", "Pb"], "cell": [[5.683, 0.0, 0.0], [0.0, 5.683, 0.0], [0.0, 0.0, 8.261364]], "positions": [[1.190998, 1.647123, 8.047101], [4.032498, 1.194377, 0.214262], [1.650502, 4.488623, 8.047101], [4.492002, 4.035877, 0.214262], [0.318459, 0.04026, 2.065341], [2.523041, 2.88176, 2.065341], [1.190998, 1.647123, 4.344944], [4.032498, 1.194377, 3.916419], [1.650502, 4.488623, 4.344944], [4.492002, 4.035877, 3.916419], [5.364541, -0.04026, 6.196023], [3.159959, 2.80124, 6.196023], [-0.0, -0.0, -0.0], [2.8415, 2.8415, -0.0], [-0.0, -0.0, 4.130682], [2.8415, 2.8415, 4.130682], [2.832692, -0.100907, 2.065341], [0.008808, 2.740593, 2.065341], [2.850308, 0.100907, 6.196023], [-0.008808, 2.942407, 6.196023]]}}, {"material": "LaScO₃", "is_an_ordered_model_of_an_alloy": false, "strains_along_the_cell_vectors_in_the_plane_percent": [-0.87, -0.87], "principal_strains_in_the_plane_percent": [-0.87, -0.87], "strain_along_the_growth_percent": 0.62, "mean_bonds_A": {"Sc–O": 2.096}, "mean_B_O_B_angles_degrees": {"in the plane": 149.0, "across the plane": 148.7}, "electronic_permittivity_r2scan": 4.64, "share_of_exact_exchange": 0.215, "orbitals_of_the_edges_r2scan": {"valence": {"O 2p": 0.96, "La 5p": 0.011, "La 5d": 0.019, "La 4f": 0.006}, "conduction": {"O 2p": 0.024, "Sc 3d": 0.631, "La 5d": 0.103, "La 4f": 0.242}}, "gap_eV": {"r²SCAN": 4.462, "HSE06": 5.799, "dielectric-dependent hybrid": 6.185, "that hybrid with spin–orbit coupling": 6.184}, "structure_before_relaxing_A": {"symbols": ["O", "O", "O", "O", "O", "O", "O", "O", "O", "O", "O", "O", "Sc", "Sc", "Sc", "Sc", "La", "La", "La", "La"], "cell": [[5.683, 0.0, 0.0], [0.0, 5.683, 0.0], [0.0, 0.0, 8.149721]], "positions": [[1.278675, 1.562825, -0.20376], [4.120175, 1.278675, 0.20376], [1.562825, 4.404325, -0.20376], [4.404325, 4.120175, 0.20376], [0.284126, 0.0, 2.03743], [2.557374, 2.8415, 2.03743], [1.278675, 1.562825, 4.278621], [4.120175, 1.278675, 3.8711], [1.562825, 4.404325, 4.278621], [4.404325, 4.120175, 3.8711], [-0.284126, 0.0, 6.112291], [3.125626, 2.8415, 6.112291], [0.0, 0.0, 0.0], [2.8415, 2.8415, 0.0], [0.0, 0.0, 4.074861], [2.8415, 2.8415, 4.074861], [2.8415, 0.0, 2.03743], [0.0, 2.8415, 2.03743], [2.8415, 0.0, 6.112291], [0.0, 2.8415, 6.112291]]}, "structure_after_relaxing_A": {"symbols": ["O", "O", "O", "O", "O", "O", "O", "O", "O", "O", "O", "O", "Sc", "Sc", "Sc", "Sc", "La", "La", "La", "La"], "cell": [[5.683, 0.0, 0.0], [0.0, 5.683, 0.0], [0.0, 0.0, 8.156985]], "positions": [[1.167808, 1.678705, 7.732001], [4.009308, 1.162795, 0.424984], [1.673692, 4.520205, 7.732001], [4.515192, 4.004295, 0.424984], [0.547895, 0.162276, 2.039246], [2.293605, 3.003776, 2.039246], [1.167808, 1.678705, 4.503476], [4.009308, 1.162795, 3.653509], [1.673692, 4.520205, 4.503476], [4.515192, 4.004295, 3.653509], [5.135105, -0.162276, 6.117739], [3.389395, 2.679224, 6.117739], [0.0, 0.0, -0.0], [2.8415, 2.8415, -0.0], [0.0, -0.0, 4.078493], [2.8415, 2.8415, 4.078493], [2.89912, -0.222141, 2.039246], [-0.05762, 2.619359, 2.039246], [2.78388, 0.222141, 6.117739], [0.05762, 3.063641, 6.117739]]}}], "superlattice": {"thicknesses_A": {"LaScO₃": 22.4, "PbSnO₃": 26.8}, "atoms_held": [1, 3, 6, 8, 11, 14, 17, 20, 23, 26, 29, 31, 34, 36, 39, 42, 45, 48, 51, 53, 56, 59, 63, 66, 70, 73, 76, 79, 82, 85, 89, 92, 95, 98, 102, 105, 108, 111, 115, 118], "structure_before_relaxing_A": {"symbols": ["O", "O", "O", "O", "O", "O", "O", "O", "O", "O", "O", "O", "O", "O", "O", "O", "O", "O", "O", "O", "O", "O", "O", "O", "O", "O", "O", "O", "O", "O", "O", "O", "O", "Sc", "Sc", "Sc", "Sc", "Sc", "Sc", "Sc", "Sc", "Sc", "Sc", "Sc", "La", "La", "La", "La", "La", "La", "La", "La", "La", "La", "La", "O", "O", "O", "O", "O", "O", "O", "O", "O", "O", "O", "O", "O", "O", "O", "O", "O", "O", "O", "O", "O", "O", "O", "O", "O", "O", "O", "O", "O", "O", "O", "O", "O", "O", "O", "O", "O", "O", "O", "Sn", "Sn", "Sn", "Sn", "Sn", "Sn", "Sn", "Sn", "Sn", "Sn", "Sn", "Sn", "Sn", "Pb", "Pb", "Pb", "Pb", "Pb", "Pb", "Pb", "Pb", "Pb", "Pb", "Pb", "Pb", "Pb"], "cell": [[5.683, 0.0, 0.0], [0.0, 5.683, 0.0], [0.0, 0.0, 49.281142]], "positions": [[1.167808, 1.678705, 48.856158], [1.167808, 1.678705, 7.732001], [1.167808, 1.678705, 15.888986], [4.009308, 1.162795, 8.581969], [4.009308, 1.162795, 16.738954], [1.673692, 4.520205, 48.856158], [1.673692, 4.520205, 7.732001], [1.673692, 4.520205, 15.888986], [4.515192, 4.004295, 8.581969], [4.515192, 4.004295, 16.738954], [0.547895, 0.162276, 2.039246], [0.547895, 0.162276, 10.196231], [0.547895, 0.162276, 18.353216], [2.293605, 3.003776, 2.039246], [2.293605, 3.003776, 10.196231], [2.293605, 3.003776, 18.353216], [1.167808, 1.678705, 4.503476], [1.167808, 1.678705, 12.660461], [1.167808, 1.678705, 20.817446], [4.009308, 1.162795, 3.653509], [4.009308, 1.162795, 11.810494], [4.009308, 1.162795, 19.967479], [1.673692, 4.520205, 4.503476], [1.673692, 4.520205, 12.660461], [1.673692, 4.520205, 20.817446], [4.515192, 4.004295, 3.653509], [4.515192, 4.004295, 11.810494], [4.515192, 4.004295, 19.967479], [5.135105, 5.520724, 6.117739], [5.135105, 5.520724, 14.274724], [3.389395, 2.679224, 6.117739], [3.389395, 2.679224, 14.274724], [3.389395, 2.679224, 22.431709], [0.0, 0.0, -0.0], [0.0, 0.0, 8.156985], [0.0, 0.0, 16.31397], [2.8415, 2.8415, 8.156985], [2.8415, 2.8415, 16.31397], [0.0, 0.0, 4.078493], [0.0, 0.0, 12.235478], [0.0, 0.0, 20.392463], [2.8415, 2.8415, 4.078493], [2.8415, 2.8415, 12.235478], [2.8415, 2.8415, 20.392463], [2.89912, 5.460859, 2.039246], [2.89912, 5.460859, 10.196231], [2.89912, 5.460859, 18.353216], [5.62538, 2.619359, 2.039246], [5.62538, 2.619359, 10.196231], [5.62538, 2.619359, 18.353216], [2.78388, 0.222141, 6.117739], [2.78388, 0.222141, 14.274724], [0.05762, 3.063641, 6.117739], [0.05762, 3.063641, 14.274724], [0.05762, 3.063641, 22.431709], [1.190998, 1.647123, 24.282787], [1.190998, 1.647123, 32.544151], [1.190998, 1.647123, 40.805515], [4.032498, 1.194377, 24.711312], [4.032498, 1.194377, 32.972676], [4.032498, 1.194377, 41.23404], [4.032498, 1.194377, 0.214262], [1.650502, 4.488623, 24.282787], [1.650502, 4.488623, 32.544151], [1.650502, 4.488623, 40.805515], [4.492002, 4.035877, 24.711312], [4.492002, 4.035877, 32.972676], [4.492002, 4.035877, 41.23404], [4.492002, 4.035877, 0.214262], [0.318459, 0.04026, 26.562391], [0.318459, 0.04026, 34.823755], [0.318459, 0.04026, 43.085119], [2.523041, 2.88176, 26.562391], [2.523041, 2.88176, 34.823755], [2.523041, 2.88176, 43.085119], [1.190998, 1.647123, 28.841994], [1.190998, 1.647123, 37.103358], [1.190998, 1.647123, 45.364722], [4.032498, 1.194377, 28.413469], [4.032498, 1.194377, 36.674833], [4.032498, 1.194377, 44.936197], [1.650502, 4.488623, 28.841994], [1.650502, 4.488623, 37.103358], [1.650502, 4.488623, 45.364722], [4.492002, 4.035877, 28.413469], [4.492002, 4.035877, 36.674833], [4.492002, 4.035877, 44.936197], [5.364541, 5.64274, 22.431709], [5.364541, 5.64274, 30.693073], [5.364541, 5.64274, 38.954437], [5.364541, 5.64274, 47.215801], [3.159959, 2.80124, 30.693073], [3.159959, 2.80124, 38.954437], [3.159959, 2.80124, 47.215801], [-0.0, 0.0, 24.49705], [-0.0, 0.0, 32.758414], [-0.0, 0.0, 41.019778], [2.8415, 2.8415, 24.49705], [2.8415, 2.8415, 32.758414], [2.8415, 2.8415, 41.019778], [2.8415, 2.8415, 0.0], [-0.0, 0.0, 28.627732], [-0.0, 0.0, 36.889096], [-0.0, 0.0, 45.15046], [2.8415, 2.8415, 28.627732], [2.8415, 2.8415, 36.889096], [2.8415, 2.8415, 45.15046], [2.832692, 5.582093, 26.562391], [2.832692, 5.582093, 34.823755], [2.832692, 5.582093, 43.085119], [0.008808, 2.740593, 26.562391], [0.008808, 2.740593, 34.823755], [0.008808, 2.740593, 43.085119], [2.850308, 0.100907, 22.431709], [2.850308, 0.100907, 30.693073], [2.850308, 0.100907, 38.954437], [2.850308, 0.100907, 47.215801], [5.674192, 2.942407, 30.693073], [5.674192, 2.942407, 38.954437], [5.674192, 2.942407, 47.215801]]}, "structure_after_relaxing_A": {"symbols": ["O", "O", "O", "O", "O", "O", "O", "O", "O", "O", "O", "O", "O", "O", "O", "O", "O", "O", "O", "O", "O", "O", "O", "O", "O", "O", "O", "O", "O", "O", "O", "O", "O", "Sc", "Sc", "Sc", "Sc", "Sc", "Sc", "Sc", "Sc", "Sc", "Sc", "Sc", "La", "La", "La", "La", "La", "La", "La", "La", "La", "La", "La", "O", "O", "O", "O", "O", "O", "O", "O", "O", "O", "O", "O", "O", "O", "O", "O", "O", "O", "O", "O", "O", "O", "O", "O", "O", "O", "O", "O", "O", "O", "O", "O", "O", "O", "O", "O", "O", "O", "O", "Sn", "Sn", "Sn", "Sn", "Sn", "Sn", "Sn", "Sn", "Sn", "Sn", "Sn", "Sn", "Sn", "Pb", "Pb", "Pb", "Pb", "Pb", "Pb", "Pb", "Pb", "Pb", "Pb", "Pb", "Pb", "Pb"], "cell": [[5.683, 0.0, 0.0], [0.0, 5.683, 0.0], [0.0, 0.0, 49.281142]], "positions": [[1.160021, 1.717635, 49.098142], [1.167808, 1.678705, 7.732001], [1.164116, 1.680613, 15.88719], [4.009308, 1.162795, 8.581969], [3.999866, 1.155403, 16.732697], [1.724368, 4.5458, 49.105808], [1.673692, 4.520205, 7.732001], [1.673066, 4.521441, 15.892062], [4.515192, 4.004295, 8.581969], [4.513251, 4.005588, 16.74543], [0.488347, 0.143856, 2.052055], [0.547895, 0.162276, 10.196231], [0.531236, 0.158284, 18.350864], [2.3463, 2.960838, 2.05082], [2.293605, 3.003776, 10.196231], [2.315754, 2.994217, 18.350682], [1.157234, 1.690585, 4.486986], [1.167808, 1.678705, 12.660461], [1.06021, 1.771206, 20.70662], [3.997572, 1.155738, 3.680356], [4.009308, 1.162795, 11.810494], [4.003435, 1.172561, 19.954457], [1.68766, 4.532773, 4.477779], [1.673692, 4.520205, 12.660461], [1.644612, 4.502332, 20.708035], [4.525227, 3.991275, 3.685106], [4.515192, 4.004295, 11.810494], [4.511559, 4.000186, 20.049734], [5.137363, 5.518657, 6.123441], [5.135105, 5.520724, 14.274724], [3.385767, 2.678766, 6.123265], [3.389395, 2.679224, 14.274724], [3.296785, 2.848466, 22.486314], [0.018377, -0.033203, -0.030709], [0.0, 0.0, 8.156985], [-0.006742, 0.003538, 16.314526], [2.8415, 2.8415, 8.156985], [2.844009, 2.837578, 16.315062], [-0.013054, -0.002957, 4.084019], [0.0, 0.0, 12.235478], [0.004879, 0.016751, 20.382202], [2.854901, 2.843272, 4.099106], [2.8415, 2.8415, 12.235478], [2.817271, 2.808593, 20.390885], [2.860417, 5.488506, 2.050603], [2.89912, 5.460859, 10.196231], [2.886799, 5.450201, 18.355168], [5.63318, 2.614685, 2.055071], [5.62538, 2.619359, 10.196231], [5.629377, 2.630806, 18.37549], [2.784764, 0.220383, 6.120331], [2.78388, 0.222141, 14.274724], [0.056463, 3.063007, 6.120372], [0.05762, 3.063641, 14.274724], [0.03551, 3.05551, 22.373501], [1.167044, 1.678811, 24.176807], [1.190998, 1.647123, 32.544151], [1.194728, 1.642288, 40.793192], [4.06446, 1.231842, 24.835453], [4.032498, 1.194377, 32.972676], [4.040128, 1.198214, 41.23238], [4.060165, 1.262147, 0.436791], [1.570985, 4.414344, 24.142246], [1.650502, 4.488623, 32.544151], [1.649242, 4.485264, 40.789883], [4.498393, 4.03905, 24.766273], [4.492002, 4.035877, 32.972676], [4.488816, 4.038255, 41.229599], [4.426481, 4.070443, 0.454468], [0.358869, 0.012196, 26.55898], [0.318459, 0.04026, 34.823755], [0.332328, 0.039213, 43.081749], [2.498759, 2.871279, 26.558391], [2.523041, 2.88176, 34.823755], [2.512935, 2.892284, 43.074998], [1.213382, 1.626823, 28.876836], [1.190998, 1.647123, 37.103358], [1.212048, 1.646469, 45.358368], [4.045244, 1.206886, 28.38971], [4.032498, 1.194377, 36.674833], [4.074754, 1.239591, 44.872834], [1.636611, 4.474883, 28.867642], [1.650502, 4.488623, 37.103358], [1.658119, 4.489843, 45.369911], [4.467812, 4.062898, 28.387686], [4.492002, 4.035877, 36.674833], [4.460039, 4.069029, 44.884754], [5.316229, 5.565136, 22.48489], [5.362032, 5.647549, 30.691168], [5.364541, 5.64274, 38.954437], [5.402443, 5.813703, 47.179829], [3.166169, 2.803967, 30.690461], [3.159959, 2.80124, 38.954437], [3.155564, 2.952234, 47.216721], [-0.010289, 0.023346, 24.507456], [0.0, 0.0, 32.758414], [0.004267, -0.002675, 41.018967], [2.853845, 2.837185, 24.499942], [2.8415, 2.8415, 32.758414], [2.839273, 2.839847, 41.017744], [2.830606, 2.832799, -0.005899], [0.010941, 0.004502, 28.626211], [0.0, 0.0, 36.889096], [-0.00794, -0.015679, 45.14338], [2.833212, 2.844329, 28.624665], [2.8415, 2.8415, 36.889096], [2.857356, 2.831621, 45.134658], [2.87632, 5.60618, 26.600817], [2.832692, 5.582093, 34.823755], [2.845791, 5.572392, 43.077562], [-0.024333, 2.780077, 26.556497], [0.008808, 2.740593, 34.823755], [-0.004781, 2.728085, 43.075594], [2.799297, 0.052651, 22.348629], [2.846018, 0.098593, 30.700606], [2.850308, 0.100907, 38.954437], [2.805789, -0.094877, 47.203414], [5.680339, 2.938914, 30.703287], [5.674192, 2.942407, 38.954437], [5.725099, 2.700738, 47.198711]]}}, "run_times": ["r²SCAN relaxation of a strained layer in the DFT code, 4 runs (20 atoms): 26 to 44 s each on 16 vCPUs (AMD EPYC).", "r²SCAN bands and permittivity of a strained layer in the DFT code, 2 runs (20 atoms): 85 to 96 s each on 16 vCPUs (AMD EPYC).", "r²SCAN, HSE06, dielectric-dependent hybrid and spin–orbit levels of a strained layer in the DFT code, 2 runs (20 atoms): 102 to 179 s each on 16 vCPUs (AMD EPYC).", "r²SCAN relaxation of the superlattice (120 atoms): 509 s on 16 vCPUs (AMD EPYC)."]}